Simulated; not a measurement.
{"formula": "Zr2Si", "space_group": "Pnma", "property": "magnetic ordering temperature, exchange couplings and magnons", "method": {"name": "r²SCAN linear response, with a classical Monte Carlo", "program": "The DFT code and UppASD 6.0.2"}, "notes": ["The spins are turned slightly, with all the electrons free to relax, and the energy is mapped on E = −Σ J e·e over pairs of unit vectors, so a positive J favours parallel spins.", "The model leaves out anisotropy, which can hold a collinear order against a small gain.", "The Curie–Weiss temperature is much rougher than an ordering temperature, and can have the wrong sign where couplings compete.", "A coupling's neighbours are the number of such pairs that an atom of its first site has, on average.", "An element's sites are numbered as they come in the structure."], "caution": "Some of these results are doubtful; see the notes after them.", "structure": {"cell": {"a": 7.122, "b": 3.869, "c": 8.649}, "sites": [["Zr", "4c", 0.0429, 0.25, 0.1664], ["Zr", "4c", 0.1355, 0.25, 0.5646], ["Si", "4c", 0.2428, 0.25, 0.8669]], "relaxed_in": "r²SCAN", "starting_structure": "a calculated one from the Open Quantum Materials Database"}, "values": {"neel_temperature_K": null, "mean_field_temperature_K": null, "curie_weiss_temperature_K": 51, "model_keeps_the_order": false, "magnon_bandwidth_meV": null, "mean_spins_with_what_they_induce_μB": {"Zr2": 0.38}, "chief_couplings": [{"pair": "Zr2–Zr2", "distance_Å": 2.95, "neighbours": 2, "spins": "parallel", "J_meV": 7.62}, {"pair": "Zr2–Zr2", "distance_Å": 3.87, "neighbours": 2, "spins": "parallel", "J_meV": -2.44}, {"pair": "Zr2–Zr2", "distance_Å": 4.79, "neighbours": 2, "spins": "opposed", "J_meV": -0.2}, {"pair": "Zr2–Zr2", "distance_Å": 5.01, "neighbours": 4, "spins": "opposed", "J_meV": 0.8}, {"pair": "Zr2–Zr2", "distance_Å": 6.16, "neighbours": 4, "spins": "opposed", "J_meV": -0.3}, {"pair": "Zr2–Zr2", "distance_Å": 6.5, "neighbours": 2, "spins": "opposed", "J_meV": -0.4}, {"pair": "Zr2–Zr2", "distance_Å": 8.01, "neighbours": 2, "spins": "parallel", "J_meV": -0.52}]}, "ground_state": {"method": "r²SCAN", "program": "dft", "energy_above_hull_meV_per_atom": 122, "magnetic_order": "antiferromagnetic", "kind_of_order_is_decided_in_this_method": false}, "notes_on_the_results": {"notes": ["No d or f shell in it has a moment of over 0.25 μB, so the model takes the atoms with the largest moments for its spins. Such moments needn't act as rigid spins, so its temperatures may be far off.", "In this calculation it is a metal.", "All of one atom's couplings add up to: Zr2 +11.7 meV. In such a sum each counts as positive where it favours this order. The model fades them out between 12 and 24 Å, and each sum is of the faded ones, though the chief couplings are given whole. In the model, parallel spins lie 0.74 meV per spin below this order, with the structure held.", "Cooled in UppASD, the model ends in a spiral or canted state, 1.3 meV per spin below this order. That gain is 18.3% of the cooled state's energy. In that state the Zr2–Zr2 pairs at 5.01 Å that are opposed in this order have a mean cosine of +0.38, and the Zr2–Zr2 pairs at 8.01 Å that are parallel in this order have a mean cosine of −0.69.", "In a classical Monte Carlo (UppASD) the cooled state orders at 25 K, against 55 K in mean field. Since that state isn't the collinear order that was calculated, neither of its temperatures is given as a value. Couplings from small turns may not hold so far from the calculated order, so they suggest only that turning some spins would lower it. Moments this small change their size as they turn, which the model leaves out, so the temperatures may be wrong by a factor of two or more.", "The response is on a k-mesh of 468 points, with a smearing of 0.1 eV.", "A metal's distant couplings converge slowly. In our test on 142 metals of up to 16 atoms, by the force theorem, a k-mesh 1.5 times as fine, with the couplings faded out by 36 Å, changed the mean-field temperature by a median 1%. It changed those stiffnesses and magnon speeds that we would give as values by a median 3%, and one in ten by over 14%, and it reversed the order's stability against small turns in 9 of the metals.", "The remaining notes are on the crystal's structure and ground state.", "The crystal's relaxation moved far from the starting structure.", "The crystal lies 122 meV per atom above another structure of this formula, a measured one (COD 2310931) in space group I4/mcm.", "The magnetic order is undecided, since the lowest states are too close to rank with confidence. DFT often gives a metal weak moments that the real one lacks, so this one's may not be real."]}, "run_times": {"this_property": ["r²SCAN single point (12 atoms, 72 k-points, spin-polarised, light settings): 23 s on 4 vCPUs (Intel Xeon).", "r²SCAN single point with exchange couplings (12 atoms, 468 k-points, spin-polarised): 28 min on 16 vCPUs (Intel Xeon).", "UppASD, classical Heisenberg Monte Carlo temperature scan with the model's ground state (4 spins and 1,952 couplings per cell, supercells of some thousands of spins): 13 min on 2 vCPUs (AMD EPYC).", "Together these used 8.0 vCPU-hours."]}}